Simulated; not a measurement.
{"formula": "Pt2B", "space_group": "P6_3/mmc", "property": "vacancy", "of": {"defect": "B vacancy", "charge": 0}, "method": {"name": "r²SCAN supercell, relaxed in a fixed cell", "program": "dft", "known_error": "In 25 pure metals the vacancy's energy was 0.3 eV from the measured one on average and up to 1.1 eV off; no alloy or metallic compound was checked, and of magnetic compounds only two oxides, whose O vacancies were 0.3 and 0.9 eV too high."}, "notes": ["The values leave out spin–orbit coupling.", "The remaining notes are on the crystal's structure and ground state.", "A real form can lie above another if it is made at high pressure or temperature. DFT can also misrank two forms, as r²SCAN puts rutile above anatase, and hcp Co above bcc."], "caution": "Some of these results are doubtful; see the notes after them.", "values": {"formation_energy_with_its_atom_put_in_its_element_eV": null, "element_as": null, "change_of_net_moment_muB": null}, "structure": {"cell": {"a": 2.928, "c": 10.333}, "sites": [["Pt", "4f", "1/3", "2/3", 0.6162], ["B", "2c", "1/3", "2/3", 0.25]], "relaxed_in": "r²SCAN", "starting_structure": "a calculated one from the Materials Project"}, "ground_state": {"method": "r²SCAN", "program": "dft", "energy_above_hull_meV_per_atom": 91, "magnetic_order": "none"}, "notes_on_the_results": {"notes": ["Another defect let the crystal relax to a form that is 26 meV per atom lower, so the crystal is unstable at 0 K, and these numbers are for the undistorted form.", "Its energy isn't settled. Of the 27 atoms over 5.1 Å away, it moves 5 by more than the 0.5 Å that is allowed. The largest such move is B's 1.72 Å, so the supercell may be too small for it, or the crystal unstable. With the atom put back, the supercell doesn't return to the crystal's state, but stays 0.62 eV above it. In a supercell of 72 atoms that repeats every 10.1 Å, the calculation gave −1.19 eV for the vacancy, against α-rhombohedral B (space group R-3m). Relaxed again without the vacancy, the supercell stays 0.62 eV above the undistorted crystal, so the vacancy is set against the undistorted one, with only 0.05 eV taken off for that. A lone vacancy's energy in this crystal may be very different, so nothing here counts as a value. A learned potential (PET-OMat) gave DFT its first guess.", "The remaining notes are on the crystal's structure and ground state.", "The crystal lies 91 meV per atom above another structure of this formula, one built by analogy with a form of Pd₂B, in space group Pnnm."]}, "run_times": {"this_property": ["The learned potential PET-OMat, relaxations of a supercell with a vacancy (71 atoms, 1 defect position): 41 s on 16 vCPUs (AMD EPYC).", "r²SCAN relaxation in a fixed cell, 3 runs (3×3×3 k-mesh): from 59 s (71 atoms, 5 steps) to 4.2 min (72 atoms, 14 steps) on 16 vCPUs (AMD EPYC), summing to 9.1 min.", "r²SCAN single point, 7 runs: from 43 s (71 atoms, 3×3×3 k-mesh) to 6.6 min (72 atoms, 6×6×6 k-mesh) on 16 vCPUs (AMD EPYC), summing to 20 min.", "r²SCAN single point, 2 runs (6 atoms): 3 s (324 k-points) and 15 s (2,592 k-points) on 4 vCPUs (Intel Xeon).", "Together these used 8.1 vCPU-hours.", "Its runs, timed or not, include those on the perfect crystal, but not any shared ones behind its element's energy."]}}